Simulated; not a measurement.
{"formula": "Fe3Ni5", "space_group": "Cmmm", "property": "electric field gradients and quadrupole couplings", "method": {"name": "r²SCAN", "program": "our DFT code", "known_error": "In our tests on 74 crystals, none a known magnet or with a U, 83 quadrupole couplings lay typically 10% from the measured ones, but small ones can be far off, and in four salts with nearly degenerate d orbitals Fe's Mössbauer splittings were mostly 1.6 to 3 times too large."}, "notes": ["The gradients are for atoms at rest. Vzz is the tensor's principal value of largest size. A coupling is the size of eQVzz/h, for the isotope's tabulated quadrupole moment Q (Stone, IAEA, INDC(NDS)-0833, 2021). A site's number counts its element's sites in the structure's order.", "The gradients are those of the magnetic state, whose order, uneven filling of the orbitals or slight distortion can give a site a gradient or an asymmetry that the structure's symmetry forbids. Where it makes a site's atoms differ, the largest is given. An NQR line leaves out the hyperfine field of that order, which would split it.", "The remaining notes are on the crystal's structure and ground state.", "r²SCAN puts the magnetic metals Cr, Fe and Co too low in energy beside many of their compounds, so one that has been made can seem unstable, most of all where that element is among its competing phases.", "r²SCAN can give a metal moments that are too large, or that the real one lacks, and can choose the wrong order."], "caution": "Some of these results are doubtful; see the notes after them.", "structure": {"cell": {"a": 7.062, "b": 7.113, "c": 3.51}, "sites": [["Fe", "2a", 0, 0, 0], ["Fe", "4j", 0, 0.2541, 0.5], ["Ni", "2b", 0.5, 0, 0], ["Ni", "4e", 0.25, 0.25, 0], ["Ni", "4h", 0.2502, 0, 0.5]], "relaxed_in": "r²SCAN", "starting_structure": "a calculated one from the Alexandria database"}, "values": {"sites": {"Fe1": {"Vzz_1e21_V_per_m2": 5.44, "asymmetry": 0.26}, "Fe2": {"Vzz_1e21_V_per_m2": 0.94, "asymmetry": 0.07}, "Ni1": {"Vzz_1e21_V_per_m2": -0.22, "asymmetry": 0.41, "Vzz_axis": "along a", "isotope": "61Ni", "quadrupole_coupling_size_MHz": 0.847, "highest_NQR_line_MHz": 0.435}, "Ni2": {"Vzz_1e21_V_per_m2": -1.37, "asymmetry": 0.82, "Vzz_axis": "at 51° to its shortest bond (to Fe)", "isotope": "61Ni", "quadrupole_coupling_size_MHz": 5.35, "highest_NQR_line_MHz": 2.96}, "Ni3": {"Vzz_1e21_V_per_m2": -0.57, "asymmetry": 0.5, "Vzz_axis": "along a", "isotope": "61Ni", "quadrupole_coupling_size_MHz": 2.25, "highest_NQR_line_MHz": 1.17}}}, "ground_state": {"method": "r²SCAN", "program": "our DFT code", "energy_above_hull_meV_per_atom": 13, "magnetic_order": "ferromagnetic"}, "notes_on_the_results": {"notes": ["At Ni1, a coarser mesh of k-points changes the gradient by 10%.", "By Löwdin's projections, Ni1's d orbitals hold 8.80 electrons, and dxy + dx²−y² − (dxz + dyz)/2 − dz² is 0.00, with z along the axis of Vzz; Ni2's d orbitals hold 8.81 electrons, and dxy + dx²−y² − (dxz + dyz)/2 − dz² is −0.04, with z along the axis of Vzz; Ni3's d orbitals hold 8.82 electrons, and dxy + dx²−y² − (dxz + dyz)/2 − dz² is −0.02, with z along the axis of Vzz. These counts move charge from anions to cations, so they compare only between sites with like neighbours, and to about 0.03 electron. A positive imbalance makes Vzz more positive, but uneven p orbitals, which aren't counted, often outweigh it.", "The gradient at Ni1, Ni2 and Ni3 is less sure than the known error says. In our repeats of gradients over 0.3 × 10²¹ V/m² that passed our other checks, our DFT code's and VASP's sizes differed by over a quarter at 17 of 48 sites of Ni and 12 of 44 of Ir, against 4% of all others.", "At Fe1 and Fe2, a coarser mesh of k-points may change the gradient by up to a quarter, or by 0.04 × 10²¹ V/m² where it is small.", "Where the asymmetry is near 1, Vzz's sign and axis say little."]}, "run_times": {"this_property": ["Our DFT code, r²SCAN single point with electric field gradients, 2 runs (8 atoms, spin-polarised): 55 s (2,156 k-points) and 2.2 min (4,352 k-points) on 16 vCPUs (AMD EPYC).", "Our DFT code, r²SCAN single point (8 atoms, 1,008 k-points, spin-polarised): 39 s on 16 vCPUs (AMD EPYC).", "Together these used 60 vCPU-minutes."]}}